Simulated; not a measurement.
{"title": "Ga (adatom) + Si (top layer) → Ga (top layer) + Si (adatom), on Si(001)-2×1, with its path", "sort": "an adatom's exchange into the top layer", "process": "epitaxy on Si from the vapour, or its doping, pretreatment or contamination", "equation": "Ga (adatom) + Si (top layer) → Ga (top layer) + Si (adatom)", "surface": "Si(001)-2×1: rows of dimers, eight to a cell. It is clean. Before the step it holds one adatom, in the lowest place that was found outside the top layer. The displaced atom ends wherever the lowest path that was found leaves it, which needn't be its own lowest place.", "series": [{"series": "an adatom's exchange into the top layer, as the dopant changes (crystal: Si; face: (001)-2×1; cover: none)", "what_changes": "the dopant", "here": "Ga"}, {"series": "an adatom's exchange into the top layer, as the crystal changes (dopant: Ga; face: (001)-2×1; cover: none)", "what_changes": "the crystal", "here": "Si"}, {"series": "an adatom's exchange into the top layer, as the crystal changes (dopant: Ga; face: (001)-2×1; cover: none; strain: that of growth on Si)", "what_changes": "the crystal", "here": "Si"}, {"series": "an adatom's exchange into the top layer, as the strain changes (dopant: Ga; crystal: Si; face: (001)-2×1; cover: none)", "what_changes": "the strain", "here": "none"}, {"series": "an adatom's exchange into the top layer, as the top layers change (dopant: Ga; crystal: Si; face: (001)-2×1; cover: none)", "what_changes": "the top layers", "here": "the crystal's own"}], "method": {"slab": "The slab has 7 atomic layers, and was built at the bulk's r²SCAN+rVV10 lattice constants. Its lowest two layers are held, as is the underside's ending of H. The top's reconstruction and cover were chosen, and weren't tested against others. For this record DFT relaxed all but the 64 held atoms of the slab's 145 (GaSi₁₁₂H₃₂), in a periodic cell of 15.37 by 15.37 Å at 90° (2.36 nm²) that is 22.5 Å high.", "dft": "Plane-wave PAW DFT in our DFT code, with a cutoff of 510 eV (around which the plane waves fade out), the single k-point (0.25, 0.25), Gaussian smearing of 0.02 eV and a dipole correction. Structures were converged on r²SCAN+rVV10's own forces, to 0.03 eV/Å unless a doubt says otherwise, by our optimiser, in which a learned potential only chooses the next point. Each energy is then a single point with a search for lower electronic states, magnetic ones included. The values in HSE06-D3(BJ), rev-vdW-DF2 and RPBE are such single points on r²SCAN+rVV10's structures, and not those methods' own minima or saddles. RPBE has no dispersion term, so can put a state that dispersion binds, as it does a large adsorbed molecule, far too high.", "search": "Paths were searched with the potential PET-MAD (PET-MAD-S 1.6, learned from r²SCAN without spin), with D3(BJ) added. It relaxed 32 chains of images to 4 given ends, and found 31 paths, repeats included. 3 of the lowest paths were then tried in DFT. The record gives one that runs downhill from the gas if there is one, and otherwise the lowest, preferring those without side reactions. Each saddle has a negative curvature in DFT, and was followed down on both sides. A lower path, or another reaction altogether, may exist.", "zero_point_terms": "They are harmonic, from the vibrations of 6 atoms at and around the reacting bonds, with all the others held. Each is for r²SCAN+rVV10's own states, and needn't suit a method whose value is between others. ", "warnings": "The optimiser's points go through the program's interface for dynamics, which can warn of a trajectory's energy whenever the search jumps to an unrelated structure. A real change of electronic state at a given structure shows against its single point, and is then listed as a doubt."}, "known_errors": ["This sort of step hasn't been checked against measurements. Where 17 of our saddles' energies from the gas were set against experiments, mostly for small molecules on silicon and metals, r²SCAN+rVV10 was off by 0.38 eV on average (70% of their mean size), and too low in 16. On the same structures the error was 0.30 eV (55%) in rev-vdW-DF2, 0.28 eV (51%) in RPBE.", "In 94 random steps of this kind, a second search with two to four times the tries found a path more than 0.1 eV lower, or one with no barrier, in 6, where barriers averaged 1.0 eV. Six slower ones hadn't ended, and neither search can find a mechanism that wasn't among its routes.", "On our structures, mostly of non-metals, VASP's single points repeated 133 of r²SCAN+rVV10's barriers to 0.008 eV on average (1% of their mean size), and 159 reaction energies to 0.012 eV (1%). A finer k-mesh moved such values by under 0.01 eV on average (under 1%), and by 0.17 eV at most.", "Energies are electronic ones, extrapolated to no smearing, with no zero-point, thermal or entropy terms and no spin–orbit coupling. They hold for this slab and coverage, and the slab's size wasn't varied for this case."], "doubts": ["Some of these results are doubtful; see the notes after them."], "reacting_bonds": {"site_and_mechanism": "the Ga adatom takes a top Si atom's place, and pushes it out onto the surface"}, "outcome": "5 saddles were found on the path.", "values": [{"quantity": "barrier", "definition": "The energy of saddle 3 less that of the surface before the step. It's the path's largest rise from a minimum to a later saddle. The path itself starts 0.13 eV above the latter, and no barrier between those two was calculated.", "eV": {"r²SCAN+rVV10": 1.35, "HSE06-D3(BJ)": 1.3, "rev-vdW-DF2": 1.38, "RPBE": 1.53}, "agreement": "The slab's 3 methods with dispersion span 0.08 eV, or 6% of r²SCAN+rVV10's value.", "zero_point_term_to_add_eV": {"r²SCAN+rVV10": -0.02}}, {"quantity": "reverse barrier", "definition": "The energy of saddle 3 less that of the path's end. It's the largest such rise on the way back from the path's end.", "eV": {"r²SCAN+rVV10": 0.78, "HSE06-D3(BJ)": 0.64, "rev-vdW-DF2": 0.7, "RPBE": 0.83}, "agreement": "The slab's 3 methods with dispersion span 0.14 eV, or 18% of r²SCAN+rVV10's value.", "zero_point_term_to_add_eV": {"r²SCAN+rVV10": -0.02}}, {"quantity": "reaction energy", "definition": "The energy of the path's end less that of the surface before the step. It's negative where the step releases energy. The product is the minimum in which this path ends, and may not be the lowest.", "eV": {"r²SCAN+rVV10": 0.57, "HSE06-D3(BJ)": 0.66, "rev-vdW-DF2": 0.68, "RPBE": 0.7}, "agreement": "The slab's 3 methods with dispersion agree on the sign, and span 0.11 eV, or 19% of r²SCAN+rVV10's value. RPBE, without dispersion, has the same sign as r²SCAN+rVV10.", "zero_point_term_to_add_eV": {"r²SCAN+rVV10": 0.0}}, {"quantity": "reaction energy to the lowest product found", "definition": "The same equation's energy, to the lowest product of a separate search over sites and conformers, which a learned potential proposed and DFT relaxed. No path to that product was calculated. This case's series take this value. In it Si12 is bonded to Si7, Si11 and Si23; Ga145 is bonded to Si24, Si28 and Si11.", "eV": {"r²SCAN+rVV10": 0.05, "HSE06-D3(BJ)": 0.11, "rev-vdW-DF2": 0.25, "RPBE": 0.31}, "agreement": "The slab's 3 methods with dispersion agree on the sign, and span 0.20 eV. RPBE, without dispersion, has the same sign as r²SCAN+rVV10."}], "rate_constants": {"about": "log₁₀ of rates in s⁻¹ over one saddle at one site, by harmonic transition-state theory. Each takes its method's energies, and r²SCAN+rVV10's quantum vibrations of the atoms that the zero-point terms cover, with those under 50 cm⁻¹ raised to that. The spread is that of the methods with dispersion. It isn't the whole error, since tunnelling, other paths, anharmonic motion and the other atoms' entropy are left out. None is given where a barrier is too low for the theory, or from a molecule that the method binds by under 3kT. They haven't been checked against measurements, and aren't rates of growth or etching.", "tables": [{"of": "From the surface before the step over saddle 3.", "rates": [{"celsius": 400, "log10_per_second": {"r²SCAN+rVV10": 2.8, "HSE06-D3(BJ)": 3.1, "rev-vdW-DF2": 2.6, "RPBE": 1.4}, "spread_in_decades": 0.5}, {"celsius": 600, "log10_per_second": {"r²SCAN+rVV10": 5.1, "HSE06-D3(BJ)": 5.4, "rev-vdW-DF2": 4.9, "RPBE": 4.0}, "spread_in_decades": 0.5}, {"celsius": 800, "log10_per_second": {"r²SCAN+rVV10": 6.5, "HSE06-D3(BJ)": 6.8, "rev-vdW-DF2": 6.4, "RPBE": 5.7}, "spread_in_decades": 0.4}, {"celsius": 1000, "log10_per_second": {"r²SCAN+rVV10": 7.5, "HSE06-D3(BJ)": 7.7, "rev-vdW-DF2": 7.4, "RPBE": 6.8}, "spread_in_decades": 0.3}]}, {"of": "Backwards from the path's end over saddle 3. ", "rates": [{"celsius": 400, "log10_per_second": {"r²SCAN+rVV10": 7.2, "HSE06-D3(BJ)": 8.2, "rev-vdW-DF2": 7.8, "RPBE": 6.8}, "spread_in_decades": 1.0}, {"celsius": 600, "log10_per_second": {"r²SCAN+rVV10": 8.5, "HSE06-D3(BJ)": 9.3, "rev-vdW-DF2": 9.0, "RPBE": 8.2}, "spread_in_decades": 0.8}, {"celsius": 800, "log10_per_second": {"r²SCAN+rVV10": 9.3, "HSE06-D3(BJ)": 10.0, "rev-vdW-DF2": 9.7, "RPBE": 9.1}, "spread_in_decades": 0.7}, {"celsius": 1000, "log10_per_second": {"r²SCAN+rVV10": 9.9, "HSE06-D3(BJ)": 10.5, "rev-vdW-DF2": 10.2, "RPBE": 9.7}, "spread_in_decades": 0.6}]}]}, "notes": ["Where two minima follow each other on the path, the saddle between them wasn't located. They can differ in conformation or in bonding.", "HSE06-D3(BJ)'s values are less sure, since the program warned of the surface before the step, saddle 1, saddle 2, saddle 3, saddle 4, saddle 5 and the path's end (dispersion reference change)."], "states": {"about": "All of these are r²SCAN+rVV10's, unless a key names another method. An atom's number is its place in the cell, and a bonded neighbour is any atom within about 1.3 times the sum of the covalent radii, which at a saddle can be a mere contact. Energies count from the surface before the step, with any arriving gas far away. An imaginary wavenumber is from DFT's curvature along a direction that the optimiser's model gave, so its size is a lower limit. Bader's charges are left out where their basins were doubtful, and on a slab with covalent bonds between like atoms, where their signs can mislead. Löwdin's are on another scale, and are too positive by the electrons that their orbitals miss, as their mean shows. Atoms' moments are Hirshfeld's. A slab's gap and edges are those of the whole thin slab at its k-points, surface states and underside included, so they aren't the material's own. Those points omit Γ, so they can overstate even the slab's gap, and serve only to compare states. The dipole is the whole cell's, and is positive where its positive end is on top.", "in_order": [{"state": "the surface before the step", "is": "a minimum", "energy_eV": 0.0, "bonded_neighbours_Å": {"Si16": "Si32 2.36, Si28 2.37, Si15 2.44, Ga145 2.50", "Ga145": "Si12 2.49, Si16 2.50, Si28 2.81"}, "loewdin_charges_e": {"Si16": 0.1, "Ga145": 0.19, "mean of all atoms": 0.04}, "moments_muB": {"cell": 1.0, "Si11": 0.55}, "gap_eV": {"r²SCAN+rVV10": 0.47, "HSE06-D3(BJ)": 0.82}, "band_edges_from_the_vacuum_eV": {"r²SCAN+rVV10": {"highest_filled": -5.07, "lowest_empty": -4.6}, "HSE06-D3(BJ)": {"highest_filled": -5.18, "lowest_empty": -4.37}}, "dipole_e_Å": -0.15}, {"state": "the path's start", "is": "a minimum", "energy_eV": 0.13}, {"state": "intermediate 1", "is": "a minimum", "energy_eV": 0.0}, {"state": "saddle 1", "is": "a saddle", "energy_eV": 1.13, "imaginary_wavenumber_per_cm": 152, "bonded_neighbours_Å": {"Si16": "Si32 2.36, Si28 2.38, Ga145 2.36", "Ga145": "Si16 2.36, Si15 2.51, Si12 2.59, Si28 2.83"}, "loewdin_charges_e": {"Si16": 0.01, "Ga145": 0.07, "mean of all atoms": 0.04}, "moments_muB": {"cell": 1.0, "Si16": 0.36, "Si11": 0.12}, "gap_eV": {"r²SCAN+rVV10": 0.18, "HSE06-D3(BJ)": 0.44}, "dipole_e_Å": -0.2, "other_bonds_since_the_reactants": "Si15–Ga145 formed, and Si15–Si16 parted"}, {"state": "intermediate 2", "is": "a minimum", "energy_eV": 0.67, "other_bonds_since_the_reactants": "Si15–Ga145 formed, and Si12–Ga145 and Si15–Si16 parted"}, {"state": "saddle 2", "is": "a saddle", "energy_eV": 0.79, "imaginary_wavenumber_per_cm": 122, "bonded_neighbours_Å": {"Si16": "Ga145 2.33, Si32 2.38, Si28 2.40", "Ga145": "Si16 2.33, Si15 2.34"}, "loewdin_charges_e": {"Si16": -0.12, "Ga145": 0.22, "mean of all atoms": 0.04}, "moments_muB": {"cell": 1.0, "Si7": 0.42, "Si3": 0.41, "Si8": -0.31}, "gap_eV": {"r²SCAN+rVV10": 0.29, "HSE06-D3(BJ)": 0.53}, "dipole_e_Å": -0.18, "other_bonds_since_the_reactants": "Si15–Ga145 formed, and Si12–Ga145 and Si15–Si16 parted"}, {"state": "intermediate 3", "is": "a minimum", "energy_eV": 0.74, "other_bonds_since_the_reactants": "Si15–Ga145 formed, and Si12–Ga145 and Si15–Si16 parted"}, {"state": "saddle 3", "is": "a saddle", "energy_eV": 1.35, "imaginary_wavenumber_per_cm": 151, "bonded_neighbours_Å": {"Si16": "Ga145 2.31, Si28 2.34", "Ga145": "Si16 2.31, Si15 2.38, Si32 2.66, Si28 2.99"}, "loewdin_charges_e": {"Si16": 0.04, "Ga145": 0.07, "mean of all atoms": 0.04}, "moments_muB": {"cell": 1.0, "Si8": 0.48, "Si7": -0.43, "Si3": 0.42}, "gap_eV": {"r²SCAN+rVV10": 0.43, "HSE06-D3(BJ)": 0.72}, "dipole_e_Å": -0.21, "other_bonds_since_the_reactants": "Si15–Ga145 and Si32–Ga145 formed, and Si12–Ga145, Si15–Si16 and Si16–Si32 parted"}, {"state": "intermediate 4", "is": "a minimum", "energy_eV": 0.65, "other_bonds_since_the_reactants": "Si12–Si16, Si15–Ga145 and Si32–Ga145 formed, and Si12–Ga145, Si15–Si16 and Si16–Si32 parted"}, {"state": "saddle 4", "is": "a saddle", "energy_eV": 1.01, "imaginary_wavenumber_per_cm": 93, "bonded_neighbours_Å": {"Si16": "Si12 2.30, Si28 2.67, Si11 2.82, Ga145 2.55", "Ga145": "Si32 2.45, Si15 2.46, Si28 2.53, Si16 2.55"}, "loewdin_charges_e": {"Si16": 0.2, "Ga145": -0.04, "mean of all atoms": 0.04}, "moments_muB": {"cell": 1.0, "Si4": 0.44, "Si3": -0.4, "Si11": 0.38}, "gap_eV": {"r²SCAN+rVV10": 0.34, "HSE06-D3(BJ)": 0.6}, "dipole_e_Å": -0.21, "other_bonds_since_the_reactants": "Si11–Si16, Si12–Si16, Si15–Ga145 and Si32–Ga145 formed, and Si12–Ga145, Si15–Si16 and Si16–Si32 parted"}, {"state": "intermediate 5", "is": "a minimum", "energy_eV": 0.61, "other_bonds_since_the_reactants": "Si11–Si16, Si12–Si16, Si15–Ga145 and Si32–Ga145 formed, and Si12–Ga145, Si15–Si16, Si16–Si28, Si16–Si32 and Si16–Ga145 parted"}, {"state": "saddle 5", "is": "a saddle", "energy_eV": 0.75, "imaginary_wavenumber_per_cm": 184, "bonded_neighbours_Å": {"Si16": "Si12 2.30, Si11 2.31", "Ga145": "Si28 2.36, Si32 2.38, Si15 2.41"}, "loewdin_charges_e": {"Si16": 0.11, "Ga145": 0.04, "mean of all atoms": 0.04}, "moments_muB": {"cell": 1.0, "Si15": 0.53, "Si8": 0.34, "Si7": -0.31}, "gap_eV": {"r²SCAN+rVV10": 0.41, "HSE06-D3(BJ)": 0.72}, "dipole_e_Å": -0.15, "other_bonds_since_the_reactants": "Si11–Si16, Si12–Si16, Si15–Ga145 and Si32–Ga145 formed, and Si12–Ga145, Si15–Si16, Si16–Si28, Si16–Si32 and Si16–Ga145 parted"}, {"state": "the path's end", "is": "a minimum", "energy_eV": 0.57, "bonded_neighbours_Å": {"Si16": "Si11 2.30, Si12 2.30", "Ga145": "Si28 2.37, Si32 2.38, Si15 2.41"}, "loewdin_charges_e": {"Si16": 0.11, "Ga145": 0.05, "mean of all atoms": 0.04}, "moments_muB": {"cell": 1.0, "Si15": 0.53}, "gap_eV": {"r²SCAN+rVV10": 0.53, "HSE06-D3(BJ)": 0.89}, "dipole_e_Å": -0.18, "other_bonds_since_the_reactants": "Si11–Si16, Si12–Si16, Si15–Ga145 and Si32–Ga145 formed, and Si12–Ga145, Si15–Si16, Si16–Si28, Si16–Si32 and Si16–Ga145 parted"}]}, "structures": {"about": "Positions in Å of the reacting groups and the atoms that hold them, with the vacuum along +z. The slab is periodic in its plane, so two bonded atoms may be printed a cell apart. The minima and saddles are r²SCAN+rVV10's.", "the path's start": "Si11 8.38 7.76 14.88; Si12 10.77 7.76 14.91; Si15 8.21 11.49 15.32; Si16 10.58 11.48 14.80; Si28 11.38 9.61 13.58; Si32 11.44 13.42 13.80; Ga145 11.27 9.69 16.39", "saddle 1": "Si11 8.50 7.65 14.41; Si12 10.72 7.92 15.04; Si15 7.89 11.27 15.34; Si16 11.80 11.52 15.08; Si28 11.43 9.69 13.61; Si32 11.48 13.50 13.85; Ga145 10.06 10.23 16.03", "saddle 2": "Si11 8.69 7.77 14.53; Si12 10.91 7.75 15.13; Si15 7.28 11.51 15.40; Si16 11.94 11.46 15.39; Si28 11.48 9.67 13.85; Si32 11.54 13.22 13.83; Ga145 9.61 11.50 15.58", "saddle 3": "Si11 8.76 7.84 14.55; Si12 11.01 7.76 15.20; Si15 7.63 11.61 15.37; Si16 12.14 10.64 15.65; Si28 11.50 9.54 13.69; Si32 11.45 13.18 13.93; Ga145 10.01 11.49 15.40", "saddle 4": "Si11 8.61 7.93 14.84; Si12 10.96 7.54 14.64; Si15 7.93 11.58 15.33; Si16 10.72 9.23 16.18; Si28 11.44 9.54 13.63; Si32 11.42 13.34 13.85; Ga145 10.35 11.42 14.94", "saddle 5": "Si11 8.34 7.75 15.03; Si12 10.91 7.64 14.96; Si15 8.30 11.49 15.03; Si16 9.72 8.73 16.60; Si28 11.53 9.51 13.76; Si32 11.47 13.55 13.86; Ga145 10.69 11.49 14.74", "the path's end": "Si11 8.29 7.68 14.97; Si12 10.88 7.65 14.99; Si15 8.31 11.49 15.03; Si16 9.58 8.68 16.59; Si28 11.53 9.51 13.77; Si32 11.46 13.58 13.85; Ga145 10.70 11.51 14.73"}, "notes_on_the_results": {"doubts": ["In at least one state a bare dimer is flat, with opposed spins, where the clean face's are buckled. ", "The program warned of the lowest product in HSE06-D3(BJ) (dispersion reference change).", "The program warned of the electronic state or energy of intermediate 3 (changed order)."]}, "run_times": ["relaxations with the learned potential PET-MAD and D3(BJ), 5 runs (145 atoms): 100 to 271 s each on 8 vCPUs (AMD EPYC).", "r²SCAN+rVV10 relaxation in our DFT code, with the learned potential PET-MAD choosing the steps, 10 runs (145 atoms): 215 to 458 s each on 16 vCPUs (AMD EPYC).", "r²SCAN+rVV10 single point in our DFT code, with a search for lower electronic states, 22 runs (145 atoms): 110 to 1,064 s each on 16 vCPUs (AMD EPYC, Intel Xeon).", "search for the step's paths with the learned potential PET-MAD and D3(BJ) (145 atoms): 6,735 s on 16 vCPUs (AMD EPYC).", "r²SCAN+rVV10 search for saddles and their ends in our DFT code, with the learned potential PET-MAD choosing the steps (145 atoms): 26,846 s on 16 vCPUs (AMD EPYC).", "rev-vdW-DF2 single point in our DFT code, with a search for lower electronic states, 2 runs (145 atoms): 98 to 130 s each on 16 vCPUs (AMD EPYC).", "RPBE single point in our DFT code, with a search for lower electronic states, 2 runs (145 atoms): 102 to 109 s each on 16 vCPUs (AMD EPYC).", "HSE06-D3(BJ) single point in our DFT code, with a search for lower electronic states, 2 runs (145 atoms): 19 to 20 s each on one H200.", "rev-vdW-DF2 single points on 6 structures in our DFT code, with a search for lower electronic states (145 atoms): 1,183 s on 16 vCPUs (AMD EPYC).", "RPBE single points on 6 structures in our DFT code, with a search for lower electronic states (145 atoms): 1,240 s on 16 vCPUs (AMD EPYC).", "HSE06-D3(BJ) single points on 6 structures in our DFT code, with a search for lower electronic states (145 atoms): 131 s on one H200.", "r²SCAN+rVV10 force constants by finite differences in our DFT code, 7 runs (145 atoms): 1,115 to 1,973 s each on 16 vCPUs (AMD EPYC)."]}